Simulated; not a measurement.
{"formula": "Ba2YAlSe5", "space_group": "P-1", "property": "point defect", "of": {"defect": "F on Se's site", "site": ["Se", "2i", 0.008, 0.7582, 0.5057]}, "method": {"name": "HSE06 supercell at one k-point, with the atoms held where r²SCAN+rVV10 left them after a search in PBEsol, and corrected for its size", "program": "VASP 6.6.1, with our DFT code for the band gap and the permittivities, and pydefect 0.10.1 for the correction"}, "notes": ["Charges from +1 to −1 were calculated, in a supercell of 54 atoms whose images lie 10.6 Å apart. There, at one mean-value k-point, away from Γ, VASP relaxed twelve defect structures with PBEsol, and then, with r²SCAN+rVV10, the best at each charge that the defect held. A relaxation stops, often at its first step in the second functional, once it is predicted to gain under 4 meV more in the first or 8 meV in the second, and that gain is counted. One that runs out of steps may have up to 50 meV left. The size correction (after Kumagai and Oba) uses a static permittivity of 11.5 to 12.5 by axis. Of three sites it is on the one that is lowest at a charge of +1, by 0.29 and 0.61 eV in PBEsol. Its other charges were started only there, and on another site its levels may differ. Of the five sites that Se has, only three were calculated.", "Only the nearest neighbours are listed, so longer bonds may be left out.", "The remaining notes are on the crystal's structure and ground state.", "The gap in r²SCAN+rVV10 is typically 20 to 30% too narrow, by our tests."], "caution": "Some of these results are doubtful; see the notes after them.", "values": {"host_band_gap_eV": 2.53, "stable_charges": [1, 0], "transition_levels": [{"charges": "+1/0", "above_valence_band_eV": 2.48, "below_conduction_band_eV": 0.05, "kind": "shallow donor"}]}, "structure": {"cell": {"a": 7.293, "b": 8.683, "c": 9.424, "alpha": 103.57, "beta": 102.9, "gamma": 107.46}, "sites": [["Ba", "2i", 0.1308, 0.4759, 0.2893], ["Ba", "2i", 0.1627, 0.991, 0.2951], ["Y", "2i", 0.4977, 0.2295, 0.998], ["Al", "2i", 0.3044, 0.3717, 0.6899], ["Se", "2i", 0.008, 0.7582, 0.5057], ["Se", "2i", 0.2037, 0.9108, 0.9453], ["Se", "2i", 0.2117, 0.4076, 0.9252], ["Se", "2i", 0.4815, 0.6499, 0.6876], ["Se", "2i", 0.488, 0.1866, 0.6852]], "relaxed_in": "r²SCAN+rVV10", "starting_structure": "a guess, made by putting other elements into another crystal's structure, and relaxing or resizing it with learned potentials"}, "ground_state": {"method": "r²SCAN+rVV10", "program": "our DFT code", "energy_above_hull_meV_per_atom": 0, "magnetic_order": "none"}, "notes_on_the_results": {"notes": ["VASP then ran HSE06 on two of the defect's structures and on the perfect cell, with the atoms held. Those are the states that were stable in r²SCAN or might become so, and the hybrid hasn't tested any other charge. The valence-band top is the perfect cell's highest level, moved by r²SCAN's step from its k-point to the true top, and the gap of 2.5 eV is HSE06's by our DFT code.", "As the Fermi level rises through the gap, the defect's charge goes from +1 to 0. (+1/0) is shallow: no deeper state of its electron was found, and a hydrogen-like model with a calculated band mass of 0.53 free-electron masses binds it by roughly 0.05 eV. No negative state was found to be stable in the gap.", "Counting from the valence-band top, the study from r²SCAN+rVV10's energies, in the same gap, has (+1/0) shallow, about 0.05 eV from the conduction-band bottom by a hydrogen-like model.", "At a charge of +1, it has 1 Al at 1.76 Å and 2 Ba at 2.87 to 2.94 Å, where Se had 1 Al at 2.34 Å and 4 Ba at 3.22 to 3.29 Å (of which 2 Ba are now 3.76 to 3.88 Å away), and lies 0.8 Å off the site.", "A shallow level's depth isn't the hybrid's own, since the model takes its mass and permittivity from the study in r²SCAN. HSE06 often makes so wide a gap too narrow, by a few tenths of an eV or, in the widest, by over 2 eV, so levels may lie further from one edge or both than is given, and one just inside the true gap may be missed."], "on_the_method": {"known_error": "Twenty donors' levels were 0.13 eV from measured ones on average, but the eight deeper than 0.1 eV were 0.3 off and the worst 1.2."}}, "run_times": {"this_property": ["Our DFT code, r²SCAN single point (18 atoms, 24 k-points): 19 s on 4 vCPUs (AMD EPYC).", "Our DFT code, r²SCAN single point (18 atoms, 80 k-points): 17 s on 16 vCPUs (AMD EPYC).", "Our DFT code, r²SCAN single point with band energies, 3 runs (18 atoms, 24 k-points): from 10 s (bands at 14 k-points) to 22 s (bands at 93 k-points) on 16 vCPUs (AMD EPYC), summing to 44 s.", "Our DFT code, HSE06 single point with band energies (18 atoms, 24 k-points, bands at 1 k-point): 3.9 min on 32 vCPUs (Intel Xeon).", "Our DFT code, r²SCAN single point with band energies (18 atoms, 36 k-points, bands at 4 k-points): 8 s on 16 vCPUs (AMD EPYC).", "Our DFT code, r²SCAN DFPT Γ-point phonons, permittivity and Born charges with their ground state (18 atoms, 36 k-points, further k-points of its own for the field's response): 94 s on 16 vCPUs (AMD EPYC).", "pydefect, finite-size charge corrections, 18 runs: 1 to 3 s each on 4 vCPUs (AMD EPYC), summing to 32 s.", "Its runs, timed or not, include those on the perfect crystal, and the semilocal search for the defect's structures."]}}